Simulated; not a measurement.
{"formula": "MnFe2Zn", "space_group": "P4/mmm", "property": "optical response and colour of a metal", "method": {"name": "r²SCAN", "program": "dft", "known_error": "In our tests on 21 metals, its reflectance near 633 nm missed the measured one by 4 percentage points in the median, but by 19 to 28 in copper, TiN and AuAl₂, and in an earlier test by 38 in VN."}, "notes": ["The spectrum is that of independent particles, without local fields or spin–orbit coupling. The free electrons' damping isn't calculated, but taken as 0.1 eV. The transitions between bands are smeared by 0.1 eV, and their lifetimes, which would smooth peaks and dips, are left out.", "A reflectance is a flat surface's at normal incidence, and the colour is that of its mirror reflection in daylight. They and ε are means over polarisations. The film is free-standing and has that mean ε, and the sunlight is AM1.5G. The sphere is far smaller than the wavelength, and a value for a range is a mean over photon energy.", "These are the figures of the magnetic order that is given, and can change much with that order. The plasma energy and colour can be far off if the moments are false.", "The lowest plasmon is taken as the first energy at which ε₁ rises through zero with an ε₂ under 2, or under 5 if that zero is sharp. The strongest peak of energy loss can lie far higher. Over 8 eV ε₁ often grazes zero, so the plasmon can be many eV wide, and another zero could have counted. Its energy hasn't been tested against measurement.", "The remaining notes are on the crystal's structure and ground state.", "r²SCAN puts the magnetic metals Cr, Fe and Co too low in energy beside many of their compounds, so one that has been made can seem unstable, most of all where that element is among its competing phases.", "r²SCAN can give a metal moments that are too large, or that the real one lacks, and can choose the wrong order."], "values": {"unscreened_plasma_energy_of_free_electrons_eV": 5.98, "least_unscreened_plasma_energy_over_polarisations_eV": 5.67, "polarisation_of_plasmon_and_onset": "none, as they are those of the mean ε", "lowest_plasmon_eV": 13.49, "interband_onset_eV": null, "reflectance_percent": {"450 nm": 53, "550 nm": 57, "633 nm": 58, "650 nm": 58}, "permittivity_at_633_nm": {"ε1": -4.9, "ε2": 18}, "interband_ε2": {"0.5 eV": 32, "0.75 eV": 33, "1 eV": 24, "1.25 eV": 24, "1.5 eV": 19, "2 eV": 17, "3 eV": 11, "5 eV": 6.9}, "plasmonic_quality_−ε1/ε2_at_633_nm": 0.27, "colour_CIELAB": {"L*": 80, "a*": 0, "b*": 4, "C*": 4}, "sunlight_absorbed_by_an_opaque_piece_percent": 37, "daylight_through_a_10_nm_film_percent": 27, "width_of_hyperbolic_range_eV": 0.0, "absorption_of_a_small_sphere_in_water_um2_per_um3": {"400 to 700 nm": 19, "700 to 1350 nm": 5.8}, "mean_interband_ε2_from_800_to_2500_nm": 26}, "structure": {"cell": {"a": 2.547, "c": 7.971}, "sites": [["Mn", "1a", 0, 0, 0], ["Fe", "2h", 0.5, 0.5, 0.2545], ["Zn", "1b", 0, 0, 0.5]], "relaxed_in": "r²SCAN", "starting_structure": "a calculated one from the Alexandria database"}, "ground_state": {"method": "r²SCAN", "program": "dft", "energy_above_hull_meV_per_atom": 129, "magnetic_order": "ferromagnetic"}, "notes_on_the_results": {"notes": ["The free electrons' plasma energy is 5.98 eV (6.1 across c and 5.7 along c). With the transitions between bands, the lowest plasmon lies at 13.49 eV, where the mean ε₁ rises through zero and ε₂, with the free electrons' part, is 1.5.", "The mean ε₂ of the transitions between bands is already over 1 at 0.3 eV, the lowest energy that is looked at, so no onset is given. A clear window, in which it stays under 1 just above the plasmon, is looked for only where the plasmon lies under 5 eV.", "The absorption of a small sphere of it in water has no strong, clear peak between 0.5 and 5 eV, but rises to 67 μm² per μm³ by 5 eV. The sphere's plasmon needs ε₁ near −3.5 and a small ε₂.", "From 6.42 eV to 7.01 eV, ε₁ is negative for one polarisation and positive for another, and that is the widest of several such stretches. But to count as hyperbolic it has to be larger in size than ε₂ in both, and no such range is 0.05 eV wide. Within that stretch it comes nearest at 6.60 eV, where ε is −1.3 + 5.0i across c and 0.99 + 3.9i along c."]}, "run_times": {"this_property": ["r²SCAN single point with independent-particle optics (4 atoms, 3,888 k-points, 69 bands, k·p interpolation between the k-points, spin-polarised): 3.2 min on 4 vCPUs (AMD EPYC)."]}}